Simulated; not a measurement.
{"formula": "NaPrO2", "space_group": "I4_1/amd", "property": "point defect", "of": {"defect": "interstitial H"}, "method": {"name": "DD-RSH-CAM supercell at one k-point, with the atoms held where r²SCAN left them after a search in PBEsol, and corrected for its size", "program": "VASP 6.6.1, with our DFT code for the band gap and the permittivities, and pydefect 0.10.1 for the correction", "known_error": "Hydrogen's levels were 0.13 eV from measured ones on average in eight semiconductors, though in wide gaps it came out deep where a shallow state is also seen."}, "notes": ["Charges from +1 to −1 were calculated, in a supercell of 64 atoms whose images lie 9.6 Å apart. There, at one mean-value k-point, away from Γ, VASP relaxed nine defect structures with PBEsol, and then, with r²SCAN, the best at each charge that the defect held. A relaxation stops, often at its first step in the second functional, once it is predicted to gain under 4 meV more in the first or 8 meV in the second, and that gain is counted. One that runs out of steps may have up to 50 meV left. The size correction (after Kumagai and Oba) uses a static permittivity of 14 to 27 by axis.", "Only its likeliest places were calculated, so a lower one may have been missed. Only the nearest neighbours are listed, so longer bonds may be left out.", "In our tests on nine oxides of Zn, Cd or main-group metals, DD-RSH-CAM's gap was always wider than the measured one, by 0.7 eV on average. So this gap may be too wide, and levels may lie nearer one edge or both than is given.", "The remaining notes are on the crystal's structure and ground state.", "Pr is calculated as trivalent, with its 4f electrons held in the core, so their moment and levels are left out. Its PAW file is pslibrary's, regenerated with an added f projector that was set by agreement with VASP.", "Pr's filled 4f level can really lie above the anions' bands, and narrow the gap greatly.", "The gap in r²SCAN is usually too narrow, unless a real 4f level lies inside it."], "caution": "Some of these results are doubtful; see the notes after them.", "values": {"host_band_gap_eV": 6.3, "stable_charges": [1, -1], "transition_levels": [{"charges": "+1/-1", "above_valence_band_eV": 4.91, "below_conduction_band_eV": 1.4}]}, "structure": {"origin_choice": 2, "cell": {"a": 4.784, "c": 11.135}, "sites": [["Na", "4a", 0, 0.75, 0.125], ["Pr", "4b", 0, 0.25, 0.375], ["O", "8e", 0, 0.25, 0.156]], "relaxed_in": "r²SCAN", "starting_structure": "a calculated one from the Materials Project"}, "ground_state": {"method": "r²SCAN", "program": "our DFT code", "energy_above_hull_meV_per_atom": 0, "magnetic_order_without_4f_moments": "none"}, "notes_on_the_results": {"notes": ["VASP then ran DD-RSH-CAM on four of the defect's structures and on the perfect cell, with the atoms held. Those are the states that were stable in r²SCAN or might become so, and the hybrid hasn't tested any other charge. The valence-band top is the perfect cell's highest level, moved by r²SCAN's step from its k-point to the true top, and the gap of 6.3 eV is DD-RSH-CAM's by our DFT code. The 4f electrons of Pr are held in the core, so any band edge, level or trapping that they would bring is left out. DD-RSH-CAM's share of exact exchange falls from 100% at short range to 27% at long range, which is the inverse of the crystal's electronic permittivity, and is half way between at 0.4 Å.", "As the Fermi level rises through the gap, the defect's charge goes from +1 to −1. (+1/−1) lies 4.91 eV above the valence-band top and 1.40 eV below the conduction-band bottom. It takes more than one electron at once (negative U), and there the charge 0 lies 1.08 eV higher.", "Counting from the valence-band top, the study from r²SCAN's energies, in HSE06's gap of 4.7 eV, has (+1/−1) at 3.41 eV. That puts (+1/−1) 1.33 eV below HSE06's conduction-band bottom.", "At a charge of +1, it has 1 O at 0.97 Å. At a charge of −1, it has 2 Na at 2.09 Å, 2 Pr at 2.34 Å and 2 O at 2.53 Å.", "At a charge of +1, DD-RSH-CAM leaves a force of 0.8 eV/Å, net of any in the perfect cell, on an atom, so that state might gain up to some tenths of an eV by relaxing.", "The remaining notes are on the crystal's structure and ground state.", "Learned potentials relaxed some other structures of this formula and put them higher, and DFT didn't calculate them, so one may still be lower."]}, "run_times": {"this_property": ["Our DFT code, r²SCAN DFPT permittivity and Born charges with their ground state (8 atoms, 75 k-points, 144-point k-mesh for the field's response in a reduced basis, 384-point k-mesh for the sum of the electric susceptibility): 1.9 min on 4 vCPUs (AMD EPYC).", "Our DFT code, RPA@r²SCAN dielectric matrix at one q-point with its ground state (8 atoms, 9 k-points, 1,144 empty bands, 150 eV screening cutoff): 17 s on 16 vCPUs (Intel Xeon).", "Our DFT code, DD-RSH-CAM single point (8 atoms, 75 k-points): 17 s on 16 vCPUs (Intel Xeon).", "Our DFT code, DD-RSH-CAM's screened stand-in single point with band energies (8 atoms, 75 k-points, bands at 2 k-points): 34 s on 16 vCPUs (Intel Xeon).", "Our DFT code, r²SCAN single point (8 atoms, 75 k-points): 6 s on 4 vCPUs (Intel Xeon).", "Our DFT code, HSE06 single point with band energies (8 atoms, 75 k-points, bands at 2 k-points): 24 s on 16 vCPUs (AMD EPYC).", "Our DFT code, r²SCAN single point with band energies (8 atoms, 147 k-points, bands at 4 k-points): 8 s on 4 vCPUs (Intel Xeon).", "Our DFT code, r²SCAN DFPT Γ-point phonons, permittivity and Born charges with their ground state (8 atoms, 75 k-points, 144-point k-mesh for the field's response in a reduced basis, 384-point k-mesh for the sum of the electric susceptibility): 3.3 min on 4 vCPUs (AMD EPYC).", "pydefect, finite-size charge corrections, 17 runs: 2 to 3 s each on 4 vCPUs, summing to 42 s.", "Its runs, timed or not, include those on the perfect crystal, and the semilocal search for the defect's structures."]}}